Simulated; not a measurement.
{"formula": "V2OF8", "space_group": "P2/c", "property": "refractive index and optical absorption", "method": {"name": "r²SCAN+rVV10 by independent particles, moved to HSE06's gap, without excitons, local fields, phonons or spin–orbit coupling", "program": "dft", "known_error": "In our tests on 54 crystals with direct gaps over 1.2 eV, it missed the refractive index measured below the gap by 3% on average, while Abbe numbers were about a quarter too high, and absorption near the edge was often only half the measured."}, "notes": ["Local fields would lower the index and the absorption most for light polarised perpendicular to its chains.", "The onsets share the error of HSE06's gap. In our tests on 35 oxides of early transition metals to which it gave over 4 eV, HSE06's gap was always wider than the measured one, mostly an edge of absorption, by 1.0 eV on average.", "Coordinates of k are in the reciprocal axes of the conventional cell.", "The remaining notes are on the crystal's structure and ground state.", "In our tests on thirteen oxides of pentavalent V, the gap in r²SCAN was from 13% narrower than the measured one to 30% wider, and more often wider."], "caution": "The crystal's structure or ground state is in some doubt; see the notes after the results.", "values": {"refractive_index_at_long_wavelengths": 1.81, "electronic_permittivity": 3.27, "refractive_index_at_589_nm": 1.86, "refractive_index_at_589_nm_by_polarisation": {"nearly perpendicular to the ab plane": 1.8, "along b": 1.85, "at 3° from a": 1.93}, "birefringence_at_long_wavelengths": 0.117, "birefringence_at_589_nm": 0.137, "abbe_number": 22, "onset_of_direct_absorption_at_1_per_μm_eV": 4.06, "onset_above_band_gap_eV": 0.02, "onset_of_direct_absorption_at_10_per_μm_eV": 4.2, "direct_absorption_at_589_nm_per_μm": 0, "efficiency_of_an_ideal_solar_cell_0.5_μm_thick_by_direct_absorption_percent": 0.0}, "structure": {"cell": {"a": 8.255, "b": 4.907, "c": 14.493, "beta": 105.98}, "sites": [["V", "4g", 0.0393, 0.0681, 0.1565], ["V", "4g", 0.4208, 0.2345, 0.621], ["O", "4g", 0.1965, 0.0718, 0.6287], ["F", "2e", 0, 0.8005, 0.25], ["F", "2f", 0.5, 0.9285, 0.25], ["F", "4g", 0.0202, 0.3793, 0.1004], ["F", "4g", 0.1313, 0.0836, 0.9235], ["F", "4g", 0.1516, 0.2122, 0.2742], ["F", "4g", 0.3266, 0.3611, 0.5103], ["F", "4g", 0.3552, 0.4968, 0.6818], ["F", "4g", 0.3809, 0.3487, 0.8664], ["F", "4g", 0.4511, 0.0915, 0.0831]], "relaxed_in": "r²SCAN+rVV10", "starting_structure": "a calculated one from the Materials Project"}, "ground_state": {"method": "r²SCAN+rVV10", "program": "dft", "energy_above_hull_meV_per_atom": 18, "magnetic_order": "none"}, "notes_on_the_results": {"notes": ["Every transition is moved up by 1.33 eV, which makes the least direct gap 4.06 eV, as in HSE06. The band gap in HSE06 is 4.04 eV, and without phonons nothing is absorbed between the two.", "The transition across r²SCAN+rVV10's least direct gap, at the zone-boundary point k = (0, 0.5, 0), is weak: its Kane energy 2|p|²/m is 0.08 eV, as a mean over polarisations. That is summed over the 2 transitions within about 0.03 eV of the lowest. The first transition at that point whose mean Kane energy is 1 eV or more lies 1.87 eV higher.", "Some polarisation reaches 1 per μm at 4.06 eV, and at 4.29 eV all of them do, a spread of 0.23 eV. The first polarisation lies along a and the last nearly perpendicular to the ab plane, 84° apart.", "Up to 11 eV, the mean ε₂, smoothed by 0.1 eV, has peaks of 0.88 at 4.4 eV, 9.0 at 6.1 eV and 4.0 at 9.6 eV.", "The remaining notes are on the crystal's structure and ground state.", "The crystal's relaxation moved far from the starting structure."]}, "run_times": {"this_property": ["HSE06 single point with band energies (44 atoms, 18 k-points, bands at 8 k-points): 49 s on 32 vCPUs (Intel Xeon).", "r²SCAN+rVV10 single point with independent-particle optics (44 atoms, 36 k-points, 18-point k-mesh for the optics, 340 bands, k·p interpolation between the k-points): 51 s on 16 vCPUs (AMD EPYC).", "r²SCAN+rVV10 single point with independent-particle optics (44 atoms, 36 k-points, 1 k-point for the optics, 107 empty bands): 39 s on 16 vCPUs (AMD EPYC).", "Together these used 50 vCPU-minutes."]}}